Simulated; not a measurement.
{"formula": "Ho3GaO6", "space_group": "Cmc2_1", "property": "infrared spectrum", "method": {"name": "r²SCAN, from the harmonic vibrations at Γ and the Born charges", "program": "our DFT code", "known_error": "In our tests of r²SCAN on 200 measured infrared and Raman lines of 41 crystals, half of the frequencies were within 1.6% and nine in ten within 7%, soft ones worst, but no intensity was compared with a measurement; none of those tests used our PAW files with 4f in the core."}, "notes": ["By symmetry, the optical modes are 13A2, seen in Raman spectra alone; and 16A1 + 12B1 + 16B2, seen in both Raman and infrared spectra.", "Only a few kinds of bond are examined in naming a mode's motion, so it may also stretch others.", "The lines are at their harmonic, transverse frequencies. Stability away from Γ wasn't calculated. Intensities are areas, averaged over directions and for a mole of the formula as it's written. A relative one has the largest as 100, and is null where symmetry forbids the line. Brackets give the direction of the field that is absorbed. Only the main shares of the kinetic energy are given.", "The remaining notes are on the crystal's structure and ground state.", "Ho is calculated as trivalent, with its 4f electrons held in the core, so their moment and levels are left out. Its PAW file is pslibrary's, regenerated with an added f projector that was set by agreement with VASP.", "The gap in r²SCAN is usually too narrow, but the 4f levels that are left out, above all Pr's and Tb's, can really lie inside a wide gap, and make the real one narrower still."], "caution": "Some of these results are doubtful; see the notes after them.", "structure": {"cell": {"a": 8.776, "b": 10.999, "c": 5.372}, "sites": [["Ho", "4a", 0, 0.102, 0], ["Ho", "8b", 0.1929, 0.3949, 0.0484], ["Ga", "4a", 0, 0.3067, 0.5787], ["O", "4a", 0, 0.284, 0.2409], ["O", "4a", 0, 0.4614, 0.7228], ["O", "8b", 0.1585, 0.236, 0.7585], ["O", "8b", 0.1604, 0.0169, 0.2749]], "relaxed_in": "r²SCAN", "starting_structure": "a measured one from the Crystallography Open Database"}, "values": {"infrared_active_lines": 44, "strongest_line_cm-1": 320, "its_intensity_km_per_mol": 1511, "total_intensity_km_per_mol": 7030, "highest_polar_longitudinal_frequency_cm-1": 692, "lines": [{"frequency_cm-1": 76, "symmetry": "A2", "relative_intensity": null, "raman_active": true, "kinetic_energy": "Ho 81%"}, {"frequency_cm-1": 99, "symmetry": "B1 (∥ a)", "relative_intensity": 0, "raman_active": true, "kinetic_energy": "Ho 95%"}, {"frequency_cm-1": 109, "symmetry": "B1 (∥ a)", "relative_intensity": 0, "raman_active": true, "kinetic_energy": "Ho 93%"}, {"frequency_cm-1": 114, "symmetry": "B2 (∥ b)", "relative_intensity": 1, "raman_active": true, "kinetic_energy": "Ho 95%"}, {"frequency_cm-1": 115, "symmetry": "A1 (∥ c)", "relative_intensity": 0, "raman_active": true, "kinetic_energy": "Ho 93%"}, {"frequency_cm-1": 118, "symmetry": "A2", "relative_intensity": null, "raman_active": true, "kinetic_energy": "Ho 95%"}, {"frequency_cm-1": 126, "symmetry": "A1 (∥ c)", "relative_intensity": 0, "raman_active": true, "kinetic_energy": "Ho 61%, Ga 33%"}, {"frequency_cm-1": 130, "symmetry": "A1 (∥ c)", "relative_intensity": 0, "raman_active": true, "kinetic_energy": "Ho 94%"}, {"frequency_cm-1": 133, "symmetry": "A2", "relative_intensity": null, "raman_active": true, "kinetic_energy": "Ho 90%"}, {"frequency_cm-1": 135, "symmetry": "B2 (∥ b)", "relative_intensity": 0, "raman_active": true, "kinetic_energy": "Ho 94%"}, {"frequency_cm-1": 142, "symmetry": "A2", "relative_intensity": null, "raman_active": true, "kinetic_energy": "Ho 77%, Ga 16%"}, {"frequency_cm-1": 161, "symmetry": "B2 (∥ b)", "relative_intensity": 0, "raman_active": true, "kinetic_energy": "Ho 55%, Ga 34%"}, {"frequency_cm-1": 164, "symmetry": "B1 (∥ a)", "relative_intensity": 10, "raman_active": true, "kinetic_energy": "Ga 44%, Ho 38%, O 18%", "motion": "shifts GaO₄ groups"}, {"frequency_cm-1": 174, "symmetry": "A1 (∥ c)", "relative_intensity": 16, "raman_active": true, "kinetic_energy": "O 57%, Ga 25%, Ho 18%", "motion": "shifts GaO₄ groups"}, {"frequency_cm-1": 174, "symmetry": "A2", "relative_intensity": null, "raman_active": true, "kinetic_energy": "Ga 41%, Ho 40%, O 20%"}, {"frequency_cm-1": 182, "symmetry": "B2 (∥ b)", "relative_intensity": 3, "raman_active": true, "kinetic_energy": "Ho 91%"}, {"frequency_cm-1": 189, "symmetry": "B2 (∥ b)", "relative_intensity": 8, "raman_active": true, "kinetic_energy": "Ga 59%, Ho 27%", "motion": "shifts GaO₄ groups"}, {"frequency_cm-1": 198, "symmetry": "A1 (∥ c)", "relative_intensity": 0, "raman_active": true, "kinetic_energy": "Ho 53%, Ga 31%, O 17%"}, {"frequency_cm-1": 215, "symmetry": "B1 (∥ a)", "relative_intensity": 2, "raman_active": true, "kinetic_energy": "Ho 81%"}, {"frequency_cm-1": 224, "symmetry": "A1 (∥ c)", "relative_intensity": 0, "raman_active": true, "kinetic_energy": "Ho 80%"}, {"frequency_cm-1": 245, "symmetry": "B2 (∥ b)", "relative_intensity": 0, "raman_active": true, "kinetic_energy": "Ho 48%, Ga 33%, O 18%"}, {"frequency_cm-1": 248, "symmetry": "A1 (∥ c)", "relative_intensity": 0, "raman_active": true, "kinetic_energy": "O 60%, Ga 29%", "motion": "stretches Ho–O"}, {"frequency_cm-1": 251, "symmetry": "A2", "relative_intensity": null, "raman_active": true, "kinetic_energy": "O 92%", "motion": "turns GaO₄ groups"}, {"frequency_cm-1": 256, "symmetry": "B1 (∥ a)", "relative_intensity": 4, "raman_active": true, "kinetic_energy": "O 98%", "motion": "turns GaO₄ groups"}, {"frequency_cm-1": 307, "symmetry": "A2", "relative_intensity": null, "raman_active": true, "kinetic_energy": "O 93%", "motion": "turns GaO₄ groups"}, {"frequency_cm-1": 311, "symmetry": "A1 (∥ c)", "relative_intensity": 13, "raman_active": true, "kinetic_energy": "O 90%", "motion": "stretches Ho–O"}, {"frequency_cm-1": 315, "symmetry": "B1 (∥ a)", "relative_intensity": 88, "raman_active": true, "kinetic_energy": "O 83%", "motion": "stretches Ho–O"}, {"frequency_cm-1": 320, "symmetry": "B2 (∥ b)", "relative_intensity": 100, "raman_active": true, "kinetic_energy": "O 83%", "motion": "stretches Ho–O"}, {"frequency_cm-1": 347, "symmetry": "B1 (∥ a)", "relative_intensity": 10, "raman_active": true, "kinetic_energy": "O 95%", "motion": "stretches Ho–O"}, {"frequency_cm-1": 357, "symmetry": "B2 (∥ b)", "relative_intensity": 11, "raman_active": true, "kinetic_energy": "O 95%", "motion": "bends GaO₄ groups"}, {"frequency_cm-1": 364, "symmetry": "A1 (∥ c)", "relative_intensity": 84, "raman_active": true, "kinetic_energy": "O 87%", "motion": "stretches Ho–O"}, {"frequency_cm-1": 364, "symmetry": "A2", "relative_intensity": null, "raman_active": true, "kinetic_energy": "O 95%", "motion": "bends GaO₄ groups"}, {"frequency_cm-1": 365, "symmetry": "B1 (∥ a)", "relative_intensity": 0, "raman_active": true, "kinetic_energy": "O 98%", "motion": "stretches Ho–O"}, {"frequency_cm-1": 369, "symmetry": "B2 (∥ b)", "relative_intensity": 0, "raman_active": true, "kinetic_energy": "O 99%", "motion": "turns GaO₄ groups"}, {"frequency_cm-1": 369, "symmetry": "A1 (∥ c)", "relative_intensity": 0, "raman_active": true, "kinetic_energy": "O 98%", "motion": "stretches Ho–O"}, {"frequency_cm-1": 381, "symmetry": "B1 (∥ a)", "relative_intensity": 9, "raman_active": true, "kinetic_energy": "O 98%", "motion": "turns GaO₄ groups"}, {"frequency_cm-1": 387, "symmetry": "A2", "relative_intensity": null, "raman_active": true, "kinetic_energy": "O 98%", "motion": "stretches Ho–O"}, {"frequency_cm-1": 398, "symmetry": "A2", "relative_intensity": null, "raman_active": true, "kinetic_energy": "O 95%", "motion": "stretches Ho–O"}, {"frequency_cm-1": 410, "symmetry": "A1 (∥ c)", "relative_intensity": 8, "raman_active": true, "kinetic_energy": "O 84%, Ga 16%", "motion": "bends GaO₄ groups"}, {"frequency_cm-1": 428, "symmetry": "A1 (∥ c)", "relative_intensity": 18, "raman_active": true, "kinetic_energy": "O 98%", "motion": "stretches Ho–O"}, {"frequency_cm-1": 437, "symmetry": "A2", "relative_intensity": null, "raman_active": true, "kinetic_energy": "O 98%", "motion": "stretches Ho–O"}, {"frequency_cm-1": 437, "symmetry": "B1 (∥ a)", "relative_intensity": 6, "raman_active": true, "kinetic_energy": "O 97%", "motion": "stretches Ho–O"}, {"frequency_cm-1": 442, "symmetry": "B2 (∥ b)", "relative_intensity": 4, "raman_active": true, "kinetic_energy": "O 88%", "motion": "bends GaO₄ groups"}, {"frequency_cm-1": 462, "symmetry": "B2 (∥ b)", "relative_intensity": 0, "raman_active": true, "kinetic_energy": "O 96%", "motion": "stretches Ho–O"}, {"frequency_cm-1": 499, "symmetry": "B1 (∥ a)", "relative_intensity": 0, "raman_active": true, "kinetic_energy": "O 91%", "motion": "stretches Ho–O"}, {"frequency_cm-1": 533, "symmetry": "B2 (∥ b)", "relative_intensity": 0, "raman_active": true, "kinetic_energy": "O 96%", "motion": "stretches Ho–O"}, {"frequency_cm-1": 563, "symmetry": "A1 (∥ c)", "relative_intensity": 0, "raman_active": true, "kinetic_energy": "O 92%", "motion": "stretches Ga–O antisymmetrically"}, {"frequency_cm-1": 573, "symmetry": "B2 (∥ b)", "relative_intensity": 19, "raman_active": true, "kinetic_energy": "O 90%", "motion": "stretches Ga–O antisymmetrically"}, {"frequency_cm-1": 576, "symmetry": "A2", "relative_intensity": null, "raman_active": true, "kinetic_energy": "O 93%"}, {"frequency_cm-1": 590, "symmetry": "A1 (∥ c)", "relative_intensity": 0, "raman_active": true, "kinetic_energy": "O 92%", "motion": "stretches Ho–O"}, {"frequency_cm-1": 598, "symmetry": "B2 (∥ b)", "relative_intensity": 0, "raman_active": true, "kinetic_energy": "O 92%", "motion": "stretches Ho–O"}, {"frequency_cm-1": 600, "symmetry": "B1 (∥ a)", "relative_intensity": 22, "raman_active": true, "kinetic_energy": "O 95%", "motion": "stretches Ga–O antisymmetrically"}, {"frequency_cm-1": 623, "symmetry": "A2", "relative_intensity": null, "raman_active": true, "kinetic_energy": "O 94%", "motion": "stretches Ho–O"}, {"frequency_cm-1": 627, "symmetry": "A1 (∥ c)", "relative_intensity": 21, "raman_active": true, "kinetic_energy": "O 90%", "motion": "stretches Ga–O antisymmetrically"}, {"frequency_cm-1": 650, "symmetry": "B2 (∥ b)", "relative_intensity": 0, "raman_active": true, "kinetic_energy": "O 99%", "motion": "stretches Ga–O"}, {"frequency_cm-1": 652, "symmetry": "A1 (∥ c)", "relative_intensity": 0, "raman_active": true, "kinetic_energy": "O 97%", "motion": "stretches Ga–O"}, {"frequency_cm-1": 681, "symmetry": "B2 (∥ b)", "relative_intensity": 0, "raman_active": true, "kinetic_energy": "O 95%", "motion": "stretches Ga–O"}]}, "ground_state": {"method": "r²SCAN", "program": "our DFT code", "energy_above_hull_meV_per_atom": 0, "magnetic_order_without_4f_moments": "none"}, "notes_on_the_results": {"notes": ["The second strongest line, at 315 cm⁻¹, is 88% as strong as the strongest, so a small error could make them change places.", "The Born charges, as means over directions and each element's atoms, are 3.74 for Ho, 2.67 for Ga and −2.31 for O. A line's dipole needn't follow from the mean Born charges, since their principal values run from −2.82 to −1.94 for O."]}, "run_times": {"this_property": ["Our DFT code, r²SCAN DFPT Γ-point phonons, permittivity and Born charges with their ground state (20 atoms, 48 k-points, 96-point k-mesh for the field's response in a reduced basis): 11 min on 16 vCPUs (AMD EPYC)."]}}